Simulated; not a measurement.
{"formula": "RhPtSb4", "space_group": "P2_1/c", "property": "relaxed structure and formation energy", "method": {"name": "r²SCAN", "program": "dft", "known_error": "On compounds other than oxides and halides in our tests, it missed measured formation enthalpies by 0.06 eV per atom and volumes by 1.6% on average. Its competing phases and elements may have used any of our builds. Put on one zero, their energies agreed within 0.13 meV per atom in nine of ten, but about one magnetic run in fifty ended in another state."}, "notes": ["A learned potential took the relaxation's first steps, and DFT finished it. No distortion of lower symmetry was looked for, except any that an order of spins or orbitals brings, so the crystal may be unstable against one.", "The values with spin–orbit coupling rest on a further run, with no atom moved. All the others leave it out.", "The hull is built from a list of measured and predicted phases of these elements, in the same method. Most of those were relaxed by a learned potential and then loosely by DFT, which in a few left the potential's cell as it was.", "In our tests the cohesive energies of 22 transition metals missed by 0.4 eV per atom on average, and a compound carries its elements' errors in proportion.", "The states at the Fermi level are averaged over about 0.1 eV.", "A label such as Sb1 counts that element's sites, in the structure's order.", "The formation energy is relative to fcc Rh, fcc Pt and rhombohedral Sb.", "Our list of phases has no other structure of this formula, so none was compared."], "values": {"formation_energy_eV_per_atom": -0.458, "energy_above_hull_meV_per_atom": 59, "cohesive_energy_eV_per_atom": 4.01, "band_gap_eV": 0.0, "states_at_fermi_level_per_eV_per_atom": 0.53, "unenhanced_sommerfeld_coefficient_mJ_per_K2_per_mol_of_atoms": 1.25, "density_g_per_cm3": 9.63, "volume_Å3_per_atom": 22.55, "magnetic_order": "none", "formation_energy_with_spin_orbit_eV_per_atom": -0.45, "band_gap_with_spin_orbit_eV": 0.0, "states_at_fermi_level_with_spin_orbit_per_eV_per_atom": 0.51, "dimensions_of_bonding": 3, "is_polar": false, "nearest_neighbours_Å": {"Rh–Sb": 2.64, "Pt–Sb": 2.7}, "neighbours": {"Rh": "6 Sb (2 at 2.64, 2 at 2.65 and 2 at 2.66 Å) [octahedron, angles 84 to 96°]", "Pt": "6 Sb (2 at 2.70, 2 at 2.71 and 2 at 2.72 Å) [octahedron, angles 84 to 96°]", "Sb1": "2 Rh at 2.65 and 2.66 Å, 1 Pt at 2.72 Å and 1 Sb at 2.84 Å", "Sb2": "1 Rh at 2.64 Å, 2 Pt at 2.70 and 2.71 Å and 1 Sb at 2.82 Å"}, "lowest_mixture_of_other_formulas": [{"formula": "RhSb2", "space_group": "P2_1/c", "share_of_atoms": 0.5, "formation_energy_eV_per_atom": -0.505, "structure_is_from": "the Materials Project"}, {"formula": "PtSb2", "space_group": "Pa-3", "share_of_atoms": 0.5, "formation_energy_eV_per_atom": -0.53, "structure_is_from": "the Materials Project"}], "energy_above_that_mixture_meV_per_atom": 59}, "structure": {"cell": {"a": 6.472, "b": 6.468, "c": 6.466, "beta": 90.14}, "sites": [["Rh", "2a", 0, 0, 0], ["Pt", "2d", 0.5, 0, 0.5], ["Sb", "4e", 0.1212, 0.1297, 0.3715], ["Sb", "4e", 0.369, 0.6226, 0.376]], "relaxed_in": "r²SCAN", "before_relaxation": {"source": "a calculated one from the Alexandria database", "space_group": "P2_1/c", "cell": {"a": 6.505, "b": 6.512, "c": 6.505, "beta": 90.83}, "sites": [["Rh", "2a", 0, 0, 0], ["Pt", "2d", 0.5, 0, 0.5], ["Sb", "4e", 0.122, 0.1315, 0.3721], ["Sb", "4e", 0.3681, 0.6236, 0.3731]]}}, "notes_on_the_results": {"notes": ["No lower state came from starting with parallel spins."]}, "run_times": {"relaxation_and_ground_state": ["The learned potential PET-MAD, first guess at the structure, which DFT may not use (12 atoms): 8 s on 4 vCPUs (AMD EPYC).", "r²SCAN single point, 2 runs (12 atoms): 18 s (128 k-points, light settings) and 20 s (36 k-points, spin-polarised) on 4 vCPUs (Intel Xeon).", "r²SCAN single point, 3 runs (12 atoms): from 7 s (128 k-points, spin-polarised, light settings) to 16 s (320 k-points) on 16 vCPUs, summing to 37 s.", "r²SCAN relaxation (12 atoms, 128 k-points, 6 steps): 19 s on 16 vCPUs (Intel Xeon).", "r²SCAN single point with band energies (12 atoms, 180 k-points, bands at 232 k-points): 18 s on 16 vCPUs (Intel Xeon).", "r²SCAN single point with density of states (12 atoms, 90 k-points, 720-point k-mesh for the density of states): 13 s on 16 vCPUs (Intel Xeon).", "r²SCAN+SOC single point with density of states (12 atoms, 90 k-points, 720-point k-mesh for the density of states): 1.8 min on 16 vCPUs (Intel Xeon).", "Together these used 54 vCPU-minutes."]}}